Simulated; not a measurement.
{"formula": "V2CrAs4", "space_group": "C2/m", "property": "Bader charges", "method": {"name": "r²SCAN, with Bader's analysis of the density", "program": "our DFT code", "known_error": "In our tests on over 100 crystals, our DFT code's and VASP's mean charges of an element differed by 0.01 e in the median, and by about 0.3 e at most, in perchlorates, where our DFT code's match a calculation with all the electrons."}, "notes": ["Sites are numbered by element in the order of the structure's list, and are given only where an element's atoms differ by 0.05 e or more.", "A Bader charge is not an oxidation state: in a salt it's usually smaller, and in an alloy it also counts how the atoms share the space.", "Our own script averages the atoms' charges, and gives any maximum of the density on a bond between two like atoms of a non-metal or metalloid to those atoms.", "Electrons between the atoms, as in an electride, count as an atom's unless the density has a maximum there.", "The remaining notes are on the crystal's structure and ground state.", "r²SCAN puts the magnetic metals Cr, Fe and Co too low in energy beside many of their compounds, so one that has been made can seem unstable, most of all where that element is among its competing phases.", "r²SCAN can give a metal moments that are too large, or that the real one lacks, and can choose the wrong order."], "caution": "The crystal's structure or ground state is in some doubt; see the notes after the results.", "structure": {"cell": {"a": 13.142, "b": 3.455, "c": 5.974, "beta": 116.28}, "sites": [["V", "4i", 0.2521, 0, 0.249], ["Cr", "2a", 0, 0, 0], ["As", "4i", 0.1211, 0, 0.7844], ["As", "4i", 0.3796, 0, 0.7028]], "relaxed_in": "r²SCAN", "starting_structure": "a calculated one from the Alexandria database"}, "values": {"mean_charges_e": {"V": 1.16, "Cr": 0.94, "As": -0.82}, "charges_of_unlike_sites_e": {"As1": -0.76, "As2": -0.87}, "mean_basin_volumes_Å3": {"V": 10.4, "Cr": 10.5, "As": 22.6}}, "ground_state": {"method": "r²SCAN", "program": "our DFT code", "energy_above_hull_meV_per_atom": 121, "magnetic_order": "ferromagnetic", "kind_of_order_is_decided_in_this_method": false}, "notes_on_the_results": {"notes": ["The remaining notes are on the crystal's structure and ground state.", "The magnetic order is undecided, since the lowest states are too close to rank with confidence."]}, "run_times": {"this_property": ["Our DFT code, r²SCAN single point with Bader charges (7 atoms, 960 k-points, spin-polarised): 60 s on 16 vCPUs (Intel Xeon)."]}}